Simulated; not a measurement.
{"material": "amorphous Ta₅₇Hf₂₉Al₁₄ oxide", "nominal_atomic_percent": {"Al": 4.35, "Hf": 9.02, "O": 68.9, "Ta": 17.73}, "how_its_cells_were_made": "The learned potential PET-MAD-S 1.6 cooled 6 melts of about 100 atoms (starting temperature 4300 to 4500 K) at 94 to 99 K/ps, with its pressure corrected to DFT's, to 45% of their starting temperature, and then to 300 K in a few ps. VASP, in r²SCAN+rVV10 without spin, then relaxed each glass's atoms and volume at 0 K. Springs kept the hot anions from pairing. So fast a quench leaves more disorder than a real glass has, and the composition may really crystallise or unmix.", "cell": "Number 6 of 6. One cell's values scatter about the glass's.", "atoms_in_the_cell": {"Al": 4, "Hf": 9, "O": 69, "Ta": 18}, "structure": {"method": "A learned potential's quench, last relaxed in r²SCAN+rVV10 by our DFT code.", "cubic_cell_side_angstrom": 11.019, "positions_angstrom": {"Al": [[7.12, 7.52, 3.38], [4.47, 6.46, 10.44], [8.37, 3.79, 9.66], [3.22, 4.11, 8.62]], "Hf": [[5.95, 1.81, 8.65], [4.59, 6.33, 4.52], [8.22, 1.74, 5.89], [4.91, 9.85, 10.13], [4.07, 7.2, 7.64], [5.02, 3.5, 6.02], [6.99, 3.8, 3.65], [6.14, 2.03, 0.88], [9.9, 1.39, 0.32]], "O": [[4.27, 9.44, 0.96], [4.28, 5.47, 6.35], [10.93, 5.68, 8.95], [1.52, 1.54, 7.14], [8.88, 7.33, 10.11], [9.58, 2.53, 9.86], [6.96, 4.65, 5.91], [3.17, 3.03, 5.4], [8.11, 4.98, 8.39], [4.77, 1.24, 6.93], [3.73, 5.66, 9.11], [2.0, 6.92, 7.65], [8.89, 3.15, 4.39], [1.99, 3.71, 1.81], [5.68, 0.16, 2.13], [8.83, 4.92, 0.05], [3.47, 7.78, 5.6], [10.54, 1.66, 5.68], [2.71, 3.24, 10.05], [0.38, 10.65, 8.66], [10.21, 10.32, 0.1], [6.42, 2.34, 5.1], [0.64, 7.24, 5.61], [0.62, 5.94, 0.92], [7.46, 5.69, 3.0], [8.77, 0.6, 4.07], [7.2, 10.82, 5.95], [6.74, 9.42, 10.93], [6.47, 10.64, 8.3], [6.08, 5.99, 10.76], [6.07, 6.78, 7.83], [10.0, 9.65, 6.27], [9.65, 6.3, 6.6], [9.27, 0.56, 7.43], [6.74, 9.38, 3.37], [10.01, 2.74, 1.82], [4.72, 3.36, 8.09], [6.36, 7.05, 5.03], [4.66, 10.41, 4.62], [7.47, 2.39, 7.59], [5.14, 7.59, 2.88], [0.4, 4.56, 5.64], [7.11, 2.0, 2.7], [4.49, 9.27, 7.38], [2.86, 9.23, 3.33], [8.8, 7.71, 4.03], [1.08, 1.07, 0.12], [8.14, 8.17, 6.77], [7.99, 0.79, 0.81], [10.83, 0.38, 2.56], [0.17, 8.8, 3.84], [1.53, 10.07, 5.92], [4.36, 7.98, 9.62], [10.2, 7.97, 1.1], [0.72, 8.18, 9.94], [5.3, 0.87, 10.32], [0.99, 2.54, 3.92], [2.9, 10.39, 9.83], [7.62, 7.52, 1.45], [8.72, 9.6, 9.26], [8.81, 9.75, 2.01], [1.4, 9.53, 1.16], [2.51, 6.35, 3.54], [5.07, 4.42, 4.05], [6.42, 4.0, 1.56], [1.82, 4.19, 7.54], [4.08, 2.05, 1.24], [3.53, 6.09, 0.86], [6.86, 2.93, 10.16]], "Ta": [[1.18, 10.06, 10.31], [8.21, 9.97, 7.56], [0.65, 5.79, 7.16], [0.2, 0.18, 6.9], [1.39, 2.95, 5.81], [1.96, 8.61, 4.84], [2.15, 5.58, 1.9], [8.49, 8.95, 0.12], [7.54, 6.06, 7.0], [5.29, 10.59, 6.34], [4.74, 9.48, 2.76], [9.8, 7.92, 5.5], [10.82, 9.51, 2.11], [7.37, 5.65, 0.99], [7.54, 0.03, 2.69], [2.44, 2.37, 0.58], [10.63, 6.76, 10.49], [10.27, 2.0, 3.52]]}}, "density": {"method": "The volume that VASP's r²SCAN+rVV10 gave after the learned potential's quench.", "known_error": "It was 4% from the measured density (root mean square) in 45 oxide glasses and dense films.", "g_per_cm3": 7.54}, "thermal_conductivity": {"method": "Calculated by the harmonic theory of Allen and Feldman, in r²SCAN+rVV10 without spin, by our plane-wave PAW DFT code. That relaxed the cell's atoms again at its volume, to 0.003 eV/Å, and found its force constants by perturbation theory, at 500 eV and Γ. They were interpolated to 4×4×4 wavevectors, with the long-ranged forces of the Born charges. A mode's diffusivity sums its couplings to the others by the heat flux, and we gave that sum's delta function a Gaussian's standard deviation of 1.1 meV, which is four spacings of the lower half of the modes. The modes have Bose–Einstein statistics, and the structure is frozen at every temperature. Anharmonicity, the long free paths of sound waves, any electrons' heat and a film's interfaces are left out.", "known_error": "It usually reads low, and it failed its check on films. For about 55 bulk oxide glasses at room temperature, it gave a median 0.8 of the measured value, and 0.65 to 1.1 for eight in ten. About a quarter of those were measured as diffusivities, which we multiplied by our own heat capacities. For 19 oxide and nitride films the median was 0.8 too, but that range was 0.5 to 1.6, and it predicted the changes between one laboratory's films no better than assuming none. In–Zn and In–Ga–Zn oxides read 0.45 to 0.75, and no oxide of Hf or Zr could be checked. Other temperatures are nearly unchecked, and the cold values can be much lower still, as Si₃N₄'s was at 100 K.", "cautions": ["Some of these results are doubtful; see the notes after them."], "at_300_k_w_per_m_k": 0.682, "along_x_y_and_z_at_300_k_w_per_m_k": [0.659, 0.671, 0.717], "by_temperature_w_per_m_k": {"100 K": 0.352, "150 K": 0.473, "200 K": 0.564, "250 K": 0.632, "300 K": 0.682, "400 K": 0.748, "500 K": 0.786, "600 K": 0.81}, "notes_on_the_results": {"cautions": ["In this cell, some interpolated modes away from Γ are imaginary, and are left out."]}}, "dielectric_response": {"method": "Perturbation theory in r²SCAN+rVV10 by our DFT code, on a shifted 2×2×2 mesh, with the ions' part from the harmonic modes at Γ. One soft mode can dominate that part in a cell.", "known_error": "These weren't themselves checked against measurements. In 356 oxide cells both constants were a median 2% above those of a method in VASP, whose static constant erred by about 25% against measured oxides. That one was 1.6 to 1.8 times too high for five of nine films with much La or Zr, and only 0.4 to 0.6 of the four highest measured constants, those of Nb₂O₅, SrTa₂O₆, LaLuO₃ and a bismuth borate.", "electronic_dielectric_constant": 4.02, "static_dielectric_constant": 17.5, "mean_born_charges_e": {"Al": 3.29, "Hf": 5.12, "O": -2.32, "Ta": 5.61}}, "run_times": ["r²SCAN+rVV10 relaxation, perturbation theory with a field and Allen–Feldman sums in our DFT code (100 atoms): 556 s on 16 vCPUs (AMD EPYC)."]}